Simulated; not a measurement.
{"formula": "CaCuAl4", "space_group": "Cmcm", "property": "orbital make-up of the electronic states", "method": {"name": "r²SCAN, with Löwdin's projections of the states", "program": "our DFT code", "known_error": "In our tests on 61 crystals, our DFT code and VASP agreed within 0.05 eV on a centre and 1 point on a share nine times in ten, but another choice of orbitals often changes a share by 10 to 60% of itself, and typically moves a centre by 0.1 eV, or by 0.3 for an early metal's d and 0.7 for a metal's p."}, "notes": ["Our DFT code projects the states on free atoms' orbitals, made orthogonal by Löwdin's method, and our own script averages over energy, so counts and shares are approximate.", "A shell's centre is the mean energy of the middle 80% of its filled states, over all its element's atoms, and its marks are the means around their 10% and 90% points. Its count includes its share of the bonds, so a formally empty shell has one too.", "Energies are from the Fermi level, and states are counted down to −12 eV, or −17 for Al 3p. A shell may have gaps between its marks, so its centre is a mean and needn't be a level. Weight in a distant band can pull a mark far out, and the centre too.", "Densities of states are of both spins, and are converged to about 5%, except beside narrow peaks and in dips. Those at the Fermi level are averaged over about 0.1 eV, so beside a steep edge they take in its tail.", "The rest of the states lies in shells that aren't named, such as most elements' outer s, or in no orbital, as between the atoms. Most metals' empty p shells aren't projected on, so their neighbours' counts and shares take in part of that weight.", "The empty d shell of Ca is projected on for the shares, and not for the counts.", "The d shell of Ca is wide enough to take in part of the neighbours' states, so its weight at the Fermi level can be too high."], "structure": {"cell": {"a": 4.09, "b": 15.437, "c": 6.793}, "sites": [["Ca", "4c", 0, 0.3801, 0.25], ["Cu", "4c", 0, 0.7289, 0.25], ["Al", "4a", 0, 0, 0], ["Al", "4c", 0, 0.5734, 0.25], ["Al", "8f", 0, 0.1849, 0.0557]], "relaxed_in": "r²SCAN", "starting_structure": "a calculated one from the Alexandria database"}, "values": {"filled_shells": {"Cu 3d": {"electrons_per_atom": 9.7, "centre_eV": -4.36, "lower_mark_eV": -5.1, "upper_mark_eV": -3.4}, "Al 3p": {"electrons_per_atom": 2.4, "centre_eV": -3.38, "lower_mark_eV": -7.4, "upper_mark_eV": -0.8}}, "states_at_the_fermi_level_per_eV_per_atom": 0.24, "mean_states_per_eV_per_atom_in_ranges_from_the_fermi_level": {"−1.5 to 0 eV": 0.32, "−0.3 to 0 eV": 0.27, "0 to 0.3 eV": 0.24, "0 to 1.5 eV": 0.33}, "shares_at_the_fermi_level_percent": {"Al 3p": 54, "Ca 3d": 20, "Cu 3d": 3, "the rest": 22}, "states_at_the_fermi_level_per_eV_per_atom_of_its_element": {"Ca 3d": 0.3, "Cu 3d": 0.049, "Al 3p": 0.2}}, "ground_state": {"method": "r²SCAN", "program": "our DFT code", "energy_above_hull_meV_per_atom": 24, "magnetic_order": "none"}, "notes_on_the_results": {"notes": ["Within 1.5 eV of the Fermi level the density of states, per eV and atom and averaged over about 0.1 eV, is highest (0.51) at −1.45 eV. Within 1.5 eV of the Fermi level it is lowest (0.23) at +0.10 eV."]}, "run_times": {"this_property": ["Our DFT code, r²SCAN single point with density of states, 2 runs (12 atoms, 486 k-points, 2,890-point k-mesh for the density of states): 36 to 38 s each on 16 vCPUs (AMD EPYC).", "Of these, the runs added for the analysis of the shells (methods run: r²SCAN) used 9.6 vCPU-minutes.", "Of these, the runs added for the analysis of the Fermi level (methods run: r²SCAN) used 10 vCPU-minutes.", "A calculation may also rest on runs that weren't added for it."]}}